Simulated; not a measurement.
{"formula": "AgP15", "space_group": "P-1", "property": "one free layer's structure and bands, and the energy to peel it off the crystal", "method": {"name": "r²SCAN+rVV10, with HSE06 for the gap that is marked so", "program": "dft", "known_error": "In our tests its exfoliation energies lay within the wide scatter of measurements for three crystals and 35% under the one measurement for a fourth, the gaps of 11 monolayers were on average a fifth narrower than tunnelling spectra give on a substrate (which itself narrows them), and the ionisation energies of three dichalcogenides were within 0.15 eV of the usual values on a substrate, so that with the narrow gaps their affinities came out 0.4 to 0.6 eV too large, while wide-gap BN's ionisation energy was 1.5 eV too small. Those tests were all without HSE06."}, "notes": ["Here k is in the reciprocal vectors of the layer's cell.", "The layer's values leave out spin–orbit coupling.", "The layer was relaxed with about 14 Å of vacuum between its images, keeping its symmetry, and wasn't tested for distortions or unstable vibrations. Its cell is converged to about 0.3% by its stress, with any steps made between relaxations in fixed cells.", "The space group and the ground state are the bulk crystal's, as are the sizes of the errors in the later notes, though their warnings about the method hold for the layer too.", "The remaining notes are on the crystal's structure and ground state.", "A crystal with this formula and space group has been made, but this one began from another, predicted structure, and needn't have the same arrangement of atoms.", "The gap in r²SCAN+rVV10 is typically 20 to 30% too narrow, by our tests."], "caution": "Some of these results are doubtful; see the notes after them.", "values": {"exfoliation_energy_meV_per_Å2": 24.9, "exfoliation_energy_meV_per_atom": 47, "layer_band_gap_eV": 1.35, "layer_gap_is_direct": false, "layer_least_direct_gap_eV": 1.5, "layer_valence_top_at": "k = (0, 0.5)", "layer_conduction_bottom_at": "a point near k = (0.36, −0.23)", "layer_band_gap_hse06_eV": 1.84, "layer_ionisation_energy_eV": 5.39, "layer_electron_affinity_eV": 4.05, "layer_magnetic_order": "none", "layer_thickness_between_outermost_nuclei_Å": 9.28, "layer_strain_when_freed_percent": {"least": -2.0, "greatest": -0.2}, "layer_spacing_in_the_crystal_Å": 10.75, "shortest_contact_between_layers_Å": 3.28}, "structure": {"free_layer": {"layer_group_in_its_standard_setting": "p-1", "cell": {"a": 6.872, "b": 8.901, "gamma": 105.09}, "columns": ["element", "x", "y", "height_Å"], "atoms": [["Ag", 0.3262, 0.2294, -0.068], ["Ag", 0.6738, 0.7706, 0.068], ["P", 0.8399, 0.4462, -4.641], ["P", 0.1483, 0.7917, -4.393], ["P", 0.4783, 0.1154, -4.36], ["P", 0.5285, 0.3631, -3.914], ["P", 0.8344, 0.6773, -3.897], ["P", 0.1658, 0.0267, -3.6], ["P", 0.0281, 0.3565, -3.046], ["P", 0.3301, 0.6966, -2.884], ["P", 0.6626, 0.0276, -2.841], ["P", 0.5922, 0.3842, -1.724], ["P", 0.8205, 0.6252, -1.689], ["P", 0.8019, 0.2316, -1.611], ["P", 0.1064, 0.5462, -1.588], ["P", 0.428, 0.8918, -1.478], ["P", 0.1726, 0.993, -1.451], ["P", 0.8274, 0.007, 1.451], ["P", 0.572, 0.1082, 1.478], ["P", 0.8936, 0.4538, 1.588], ["P", 0.1981, 0.7684, 1.611], ["P", 0.1795, 0.3748, 1.689], ["P", 0.4078, 0.6158, 1.724], ["P", 0.3374, 0.9724, 2.841], ["P", 0.6699, 0.3034, 2.884], ["P", 0.9719, 0.6435, 3.046], ["P", 0.8343, 0.9733, 3.6], ["P", 0.1656, 0.3227, 3.897], ["P", 0.4715, 0.6369, 3.914], ["P", 0.5217, 0.8846, 4.36], ["P", 0.8517, 0.2083, 4.393], ["P", 0.1601, 0.5538, 4.641]], "relaxed_in": "r²SCAN+rVV10"}, "bulk_crystal": {"cell": {"a": 6.986, "b": 8.995, "c": 11.191, "alpha": 100.17, "beta": 99.13, "gamma": 106.04}, "sites": [["Ag", "2i", 0.1679, 0.2753, 0.5007], ["P", "2i", 0.0568, 0.4526, 0.2276], ["P", "2i", 0.0398, 0.8372, 0.3475], ["P", "2i", 0.1099, 0.2362, 0.8539], ["P", "2i", 0.1206, 0.6518, 0.6434], ["P", "2i", 0.1682, 0.8271, 0.0722], ["P", "2i", 0.1813, 0.4949, 0.9027], ["P", "2i", 0.1966, 0.0772, 0.1479], ["P", "2i", 0.2447, 0.6856, 0.3464], ["P", "2i", 0.2684, 0.0797, 0.3506], ["P", "2i", 0.2797, 0.8824, 0.7757], ["P", "2i", 0.3668, 0.5487, 0.6286], ["P", "2i", 0.4112, 0.7758, 0.2101], ["P", "2i", 0.4591, 0.5674, 0.8263], ["P", "2i", 0.4489, -0.0021, 0.651], ["P", "2i", 0.4857, 0.1769, 0.095]], "relaxed_in": "r²SCAN+rVV10", "starting_structure": "a calculated one from the Alexandria database"}}, "ground_state": {"method": "r²SCAN+rVV10", "program": "dft", "energy_above_hull_meV_per_atom": 6, "magnetic_order": "none"}, "notes_on_the_results": {"notes": ["Where the edges lie is less sure than the gap, since other valleys may come close.", "In HSE06, by the DFT code, at the same positions and without spin–orbit coupling, the layer's gap is 1.84 eV, indirect by 0.18 eV. The crystal's gap in HSE06 is 1.64 eV.", "The shortest contact between the crystal's layers is P–P, which may be partly a chemical bond, unlike those in the van der Waals crystals of our tests.", "The remaining notes are on the crystal's structure and ground state.", "The crystal's relaxation moved far from the starting structure."]}, "run_times": {"this_property": ["r²SCAN+rVV10 single point, 15 runs (32 atoms): from 9 s (36 k-points) to 17 s (12 k-points, cell with vacuum) on 16 vCPUs (AMD EPYC), summing to 3.1 min.", "r²SCAN+rVV10 relaxation in a fixed cell, 5 runs (32 atoms, 12 k-points, cell with vacuum): from 18 s to 24 s (both of those: 6 steps) on 16 vCPUs (AMD EPYC), summing to 1.8 min.", "r²SCAN+rVV10 single point with band energies, 3 runs (32 atoms, 12 k-points, cell with vacuum): from 19 s (bands at 15 k-points) to 52 s (bands at 56 k-points) on 16 vCPUs (AMD EPYC), summing to 1.9 min.", "HSE06 single point with band energies, 2 runs (32 atoms): 34 s (18 k-points, bands at 4 k-points) and 44 s (6 k-points, bands at 3 k-points, cell with vacuum) on 32 vCPUs (AMD EPYC).", "Together these used 2.5 vCPU-hours."]}}